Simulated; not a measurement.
{"formula": "CaAg4Sn12", "space_group": "Im-3", "property": "electric field gradients and quadrupole couplings", "method": {"name": "r²SCAN", "program": "dft", "known_error": "In our tests on 74 crystals, 83 quadrupole couplings of various elements lay typically 10% from the measured ones, and within 25% four times in five, though small ones can be far off."}, "notes": ["The gradients are for atoms at rest. Vzz is the tensor's principal value of largest size.", "Spin–orbit coupling is left out, which can move the gradients at and beside Sn. In our tests it moved some heavy elements' by next to nothing, and Bi's in Bi₂Se₃ by over half.", "The remaining notes are on the crystal's structure and ground state.", "r²SCAN puts grey tin, the reference for Sn, about 0.1 eV per atom too far below white tin, the metal (against the real difference in Mehl et al., arXiv:2010.07168). So a metal's formation energy can be about 0.1 eV too high for each Sn atom, as our fit to measured intermetallics also finds, with a wide scatter. That changes its energy above the hull only where elemental Sn is a competing phase."], "caution": "Some of these results are doubtful; see the notes after them.", "structure": {"cell": {"a": 9.672}, "sites": [["Ca", "2a", 0, 0, 0], ["Ag", "8c", 0.25, 0.25, 0.25], ["Sn", "24g", 0, 0.1551, 0.3495]], "relaxed_in": "r²SCAN", "starting_structure": "a guess, made by putting other elements into a known structure and scaling its cell"}, "values": {"sites": {"Ca": {"Vzz_1e21_V_per_m2": 0.0}, "Ag": {"Vzz_1e21_V_per_m2": 3.37, "asymmetry": 0.0, "Vzz_axis": "along ⟨111⟩"}, "Sn": {"Vzz_1e21_V_per_m2": -5.93, "asymmetry": 0.69}}}, "ground_state": {"method": "r²SCAN", "program": "dft", "energy_above_hull_meV_per_atom": 153, "magnetic_order": "none"}, "notes_on_the_results": {"notes": ["Among the atoms of Ag, Vzz lies along 4 different directions.", "By Löwdin's projections, Ag's d orbitals hold 9.69 electrons, and dxy + dx²−y² − (dxz + dyz)/2 − dz² is −0.03, with z along the axis of Vzz. These counts move charge from anions to cations, so they compare only between sites with like neighbours, and to about 0.03 electron. A positive imbalance makes Vzz more positive, but uneven p orbitals, which aren't counted, often outweigh it.", "At Sn, a coarser mesh of k-points may change the gradient by up to a quarter, or by 0.04 × 10²¹ V/m² where it is small."]}, "run_times": {"this_property": ["r²SCAN single point with electric field gradients (17 atoms, 8×8×8 k-mesh): 9 s on 16 vCPUs (AMD EPYC).", "r²SCAN single point with electric field gradients (17 atoms, 6×6×6 k-mesh): 17 s on 4 vCPUs (AMD EPYC).", "r²SCAN single point (17 atoms, 6×6×6 k-mesh): 49 s on 4 vCPUs (Intel Xeon).", "Together these used 6.8 vCPU-minutes."]}}